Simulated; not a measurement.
{"formula": "Pt3Ga2", "space_group": "P6_3/mmc", "property": "optical response and colour of a metal", "method": {"name": "r²SCAN", "program": "dft", "known_error": "In our tests on 21 metals, its reflectance near 633 nm missed the measured one by 4 percentage points in the median, but by 19 to 28 in copper, TiN and AuAl₂, and in an earlier test by 38 in VN."}, "notes": ["The spectrum is that of independent particles, without local fields or spin–orbit coupling. The free electrons' damping isn't calculated, but taken as 0.1 eV. The transitions between bands are smeared by 0.1 eV, and their lifetimes, which would smooth peaks and dips, are left out.", "A reflectance is a flat surface's at normal incidence, and the colour is that of its mirror reflection in daylight. They and ε are means over polarisations. The film is free-standing and has that mean ε, and the sunlight is AM1.5G. The sphere is far smaller than the wavelength, and a value for a range is a mean over photon energy. The dip is the lowest clear local minimum from 390 to 750 nm, and its place is only rough.", "The lowest plasmon is taken as the first energy at which ε₁ rises through zero with an ε₂ under 2, or under 5 if that zero is sharp. The strongest peak of energy loss can lie far higher. Over 8 eV ε₁ often grazes zero, so the plasmon can be many eV wide, and another zero could have counted. Its energy hasn't been tested against measurement."], "values": {"unscreened_plasma_energy_of_free_electrons_eV": 2.45, "least_unscreened_plasma_energy_over_polarisations_eV": 2.37, "polarisation_of_plasmon_and_onset": "none, as they are those of the mean ε", "lowest_plasmon_eV": 13.18, "interband_onset_eV": null, "reflectance_percent": {"450 nm": 56, "550 nm": 53, "633 nm": 53, "650 nm": 52}, "permittivity_at_633_nm": {"ε1": 8.5, "ε2": 24}, "dip_in_reflectance": {"wavelength_nm": 690, "reflectance_percent": 51}, "interband_ε2": {"0.5 eV": 83, "0.75 eV": 64, "1 eV": 29, "1.25 eV": 21, "1.5 eV": 22, "2 eV": 25, "3 eV": 18, "5 eV": 6.6}, "colour_CIELAB": {"L*": 78, "a*": 0, "b*": -2, "C*": 3}, "sunlight_absorbed_by_an_opaque_piece_percent": 44, "daylight_through_a_10_nm_film_percent": 18, "width_of_hyperbolic_range_eV": 0.0, "absorption_of_a_small_sphere_in_water_um2_per_um3": {"400 to 700 nm": 11, "700 to 1350 nm": 4.9}, "mean_interband_ε2_from_800_to_2500_nm": 41}, "structure": {"cell": {"a": 5.435, "c": 13.072}, "sites": [["Pt", "12k", 0.1663, 0.3326, 0.0967], ["Ga", "2b", 0, 0, 0.25], ["Ga", "2c", "1/3", "2/3", 0.25], ["Ga", "4f", "1/3", "2/3", 0.5754]], "relaxed_in": "r²SCAN", "starting_structure": "a guess, made by putting other elements into another crystal's structure, and relaxing or resizing it with learned potentials"}, "ground_state": {"method": "r²SCAN", "program": "dft", "energy_above_hull_meV_per_atom": 0, "magnetic_order": "none"}, "notes_on_the_results": {"notes": ["The free electrons' plasma energy is 2.45 eV (2.4 across c and 2.6 along c). The mean ε₁ first rises through zero at 0.23 eV, but with an ε₂ of 89 that is too damped to count as a plasmon. The lowest zero that is sharp, or has little loss, is the plasmon at 13.18 eV.", "Up to 8 eV, the mean ε₂ of the transitions between bands has a local peak of 86 at 0.6 eV. It is already over 1 at 0.3 eV, the lowest energy that is looked at, so no onset is given. A clear window, in which it stays under 1 just above the plasmon, is looked for only where the plasmon lies under 5 eV.", "At 633 nm, depending on the polarisation, it reflects 54% across c and 51% along c, a contrast of 3 points.", "The absorption of a small sphere of it in water has no strong, clear peak between 0.5 and 5 eV, but rises to 66 μm² per μm³ by 5 eV. The sphere's plasmon needs ε₁ near −3.5 and a small ε₂.", "From 6.26 eV to 8 eV, the highest that is looked at, ε₁ is negative for one polarisation and positive for another, and that is the widest of several such stretches. But to count as hyperbolic it has to be larger in size than ε₂ in both, and no such range is 0.05 eV wide. Within that stretch it comes nearest at 7.71 eV, where ε is −0.85 + 6.1i across c and 0.71 + 5.2i along c.", "The remaining notes are on the crystal's structure and ground state.", "Spin–orbit coupling takes the ground state's density of states at the Fermi level from 0.12 to 0.15 per eV per atom."]}, "run_times": {"this_property": ["r²SCAN single point with independent-particle optics (20 atoms, 256 k-points, 320 bands, k·p interpolation between the k-points): 3.7 min on 4 vCPUs (Intel Xeon)."]}}